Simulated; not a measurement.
{"formula": "Ga2AlN3", "space_group": "Imm2", "property": "point defect", "of": {"defect": "Ga on Al's site"}, "method": {"name": "HSE06 supercell at one k-point, with the atoms held where r²SCAN left them after a search in PBEsol, and corrected for its size", "program": "VASP 6.6.1, with our DFT code for the band gap and the permittivities, and pydefect 0.10.1 for the correction", "known_error": "This sort of defect wasn't checked systematically, but donors' levels deeper than 0.1 eV were 0.3 eV from measured ones on average, and anion vacancies' 0.5 eV."}, "notes": ["VASP then ran HSE06 on one of the defect's structures and on the perfect cell, with the atoms held. Those are the states that were stable in r²SCAN or might become so, and the hybrid hasn't tested any other charge. The valence-band top is the perfect cell's highest level, moved by r²SCAN's step from its k-point to the true top, and the gap of 3.8 eV is HSE06's by our DFT code.", "An electron that might trap itself beside it wasn't sought. Only the nearest neighbours are listed, so longer bonds may be left out.", "The remaining notes are on the crystal's structure and ground state.", "The gap in r²SCAN is typically 20 to 30% too narrow, by our tests."], "caution": "Some of these results are doubtful; see the notes after them.", "values": {"host_band_gap_eV": 3.77, "stable_charges": [0], "transition_levels": []}, "structure": {"cell": {"a": 3.151, "b": 9.453, "c": 4.451}, "sites": [["Ga", "4d", 0, 0.3341, 0], ["Al", "2a", 0, 0, 0.0011], ["N", "2b", 0, 0.5, 0.7377], ["N", "4d", 0, 0.1627, 0.7565]], "relaxed_in": "r²SCAN", "starting_structure": "a calculated one from the Alexandria database"}, "ground_state": {"method": "r²SCAN", "program": "our DFT code", "energy_above_hull_meV_per_atom": 13, "magnetic_order": "none"}, "notes_on_the_results": {"notes": ["Charges from +2 to −2 were calculated, in a supercell of 72 atoms whose images lie 9.5 Å apart. There, at one mean-value k-point, away from Γ, VASP relaxed 16 defect structures with PBEsol, and then, with r²SCAN, the best at each charge that the defect held. A relaxation stops, often at its first step in the second functional, once it is predicted to gain under 4 meV more in the first or 8 meV in the second, and that gain is counted. One that runs out of steps may have up to 50 meV left. The size correction (after Kumagai and Oba) uses a static permittivity of 9.2.", "The defect is neutral at every Fermi level, with no level found in the gap. No positive state was found to be stable in the gap. No negative state was found to be stable in the gap.", "Counting from the valence-band top, the study from r²SCAN's energies, in the same gap, has no level in the gap.", "At a charge of 0, it has 4 N at 1.95 Å, where Al had 4 N at 1.89 Å.", "HSE06 often makes so wide a gap too narrow, by a few tenths of an eV or, in the widest, by over 2 eV, so levels may lie further from one edge or both than is given, and one just inside the true gap may be missed."]}, "run_times": {"this_property": ["Our DFT code, r²SCAN single point (6 atoms, 135 k-points): 6 s on 4 vCPUs (Intel Xeon Platinum 8488C).", "Our DFT code, HSE06 single point (6 atoms, 135 k-points): 12 s on 16 vCPUs (AMD EPYC).", "Our DFT code, r²SCAN single point with band energies (6 atoms, 243 k-points, bands at 4 k-points): 9 s on 4 vCPUs (Intel Xeon Platinum 8175M).", "Our DFT code, r²SCAN DFPT Γ-point phonons, permittivity and Born charges with their ground state (6 atoms, 240 k-points, further k-points of its own for the field's response): 40 s on 4 vCPUs (Intel Xeon 6975P-C).", "pydefect, finite-size charge corrections, 15 runs: 2 to 3 s each on 4 vCPUs (AMD EPYC), summing to 32 s.", "Its runs, timed or not, include those on the perfect crystal, and the semilocal search for the defect's structures."]}}